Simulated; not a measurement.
{"material": "amorphous Ti₀.₈Hf₀.₂O₁.₂₂N₀.₅₂ on GaN", "family": "amorphous insulators on GaN and silicon carbide", "design": {"channel": "GaN", "host": "Ti", "guest": "Hf", "share": 0.2, "nitrogen": 0.3}, "what": "one periodic stack of amorphous Ti₀.₈Hf₀.₂O₁.₂₂N₀.₅₂ and GaN(0001), with two interfaces", "formula": "Ga120Hf8Ti33H18N144O55", "method": "Quenched from the melt with the learned potential PET-MAD, and partly relaxed in r²SCAN with the channel's inner planes held. The barriers use this stack's line-up, HSE06 edges for the channel, and dielectric-dependent PBE0 edges for the vibrating glass. The channel is two mirrored halves, whose backs are capped with hydrogen and face each other across a gap.", "check_against_measurements": {"summary": "Barriers for holes were compared with 18 photoemission values from three groups, mostly of simple oxides on GaN. A change of insulator within one group's values was 0.63 eV off, against 1.03 eV for predicting no change, but among the metal oxides alone it was hardly better than predicting no change. Barriers for electrons failed the same check (1.6 eV off, no better than no change), and oxynitrides, the interface's own dipole and the other properties are unchecked.", "properties": {"barrier for holes": {"bar": "missed, with an error in a change of 0.63 eV, where 0.5 was allowed and predicting no change gives 1.03", "least_change_taken_as_resolved": "0.65 eV"}}, "failed": {"barrier for electrons": "an error in a change of 1.63 eV, against a bar of 0.50 and 1.60 for predicting no change"}}, "known_limit": "Against 12 measured cases on GaN and SiC, ten of this method's conduction edges were within about 0.8 eV, as often high as low. MgO's was about 3 eV too low, and that of an oxide of Al and Ti 1.5 eV too high. So a change in the barrier for electrons between insulators was no better than predicting none.", "caveats": ["By our own rule, a cell is partly crystallised if its cations' strongest Bragg peak is over half a perfect crystal's. Glassy ones have 0.15 to 0.4 of it, and some lie between.", "The hybrid's gaps of these glasses can miss those of real films by about 2 eV either way. Silica's is 9.9 eV against a measured 8.9 (Afanas'ev and Stesmans, 2000), and MgO's barriers on GaN are 2.3 eV for holes and 0.1 for electrons, against a measured 1.2 and 2.8 (Supardan and colleagues, 2019)."], "against_photoemission": "This very pair wasn't compared. In the check's TiO₂ on GaN, the insulator's conduction edge over the channel's valence edge is 0.53 eV above one group's measured value, and the barrier for holes is 0.34 eV above one group's measured value. Nitrogen moves the valence edge, and this design may miss by another amount.", "quench_ps": 14.1, "partly_crystallised": false, "strongest_bragg_peak_of_the_cations": 0.273, "barriers_ev": {"electrons": 0.477, "holes": -0.25}, "r2scan_gap_at_one_k_point_ev": 2.043, "largest_force_left_ev_angstrom": 0.067, "structure_from_learned_potential": {"lattice_angstrom": [[9.567, 5.524, 0.0], [-9.567, 5.524, 0.0], [0.0, 0.0, 43.971]], "sites_fractional": [["Ga", 0.001, 0.5018, 0.6367], ["Ga", 0.1663, 0.8318, 0.6391], ["Ga", 0.9965, 0.9996, 0.6375], ["Ga", 0.1623, 0.3323, 0.6369], ["Ga", 0.3343, 0.6687, 0.6384], ["Ga", 0.331, 0.1619, 0.6383], ["Ga", 0.4967, 0.4987, 0.6385], ["Ga", 0.6666, 0.836, 0.6382], ["Ga", 0.498, 0.9981, 0.6382], ["Ga", 0.6663, 0.332, 0.6353], ["Ga", 0.8217, 0.6608, 0.6387], ["Ga", 0.8303, 0.1646, 0.6356], ["N", 0.1682, 0.6682, 0.6232], ["N", 0.3301, 0.9976, 0.6236], ["N", 0.1663, 0.1659, 0.6238], ["N", 0.3308, 0.5003, 0.624], ["N", 0.4985, 0.8328, 0.6232], ["N", 0.4966, 0.3314, 0.6241], ["N", 0.6606, 0.6661, 0.6236], ["N", 0.8318, 0.9992, 0.6219], ["N", 0.6627, 0.1631, 0.6221], ["N", 0.8335, 0.5017, 0.6227], ["N", 0.9957, 0.8286, 0.6259], ["N", 0.9975, 0.3334, 0.6228], ["Ga", 0.1675, 0.6673, 0.5789], ["Ga", 0.3331, 0.9996, 0.5791], ["Ga", 0.1668, 0.1664, 0.5791], ["Ga", 0.3334, 0.5006, 0.5792], ["Ga", 0.5, 0.8333, 0.5791], ["Ga", 0.4991, 0.333, 0.5791], ["Ga", 0.666, 0.6669, 0.5791], ["Ga", 0.8329, 0.9995, 0.5783], ["Ga", 0.6659, 0.1656, 0.5783], ["Ga", 0.8339, 0.5008, 0.5786], ["Ga", 0.9995, 0.8323, 0.5799], ["Ga", 0.9997, 0.3334, 0.5785], ["N", 0.0, 0.5, 0.5645], ["N", 0.1667, 0.8333, 0.5645], ["N", 0.0, 0.0, 0.5645], ["N", 0.1667, 0.3333, 0.5645], ["N", 0.3333, 0.6667, 0.5645], ["N", 0.3333, 0.1667, 0.5645], ["N", 0.5, 0.5, 0.5645], ["N", 0.6667, 0.8333, 0.5645], ["N", 0.5, 0.0, 0.5645], ["N", 0.6667, 0.3333, 0.5645], ["N", 0.8333, 0.6667, 0.5645], ["N", 0.8333, 0.1667, 0.5645], ["Ga", 0.0, 0.5, 0.52], ["Ga", 0.1667, 0.8333, 0.52], ["Ga", 0.0, 0.0, 0.52], ["Ga", 0.1667, 0.3333, 0.52], ["Ga", 0.3333, 0.6667, 0.52], ["Ga", 0.3333, 0.1667, 0.52], ["Ga", 0.5, 0.5, 0.52], ["Ga", 0.6667, 0.8333, 0.52], ["Ga", 0.5, 0.0, 0.52], ["Ga", 0.6667, 0.3333, 0.52], ["Ga", 0.8333, 0.6667, 0.52], ["Ga", 0.8333, 0.1667, 0.52], ["N", 0.1667, 0.6667, 0.5054], ["N", 0.3333, 1.0, 0.5054], ["N", 0.1667, 0.1667, 0.5054], ["N", 0.3333, 0.5, 0.5054], ["N", 0.5, 0.8333, 0.5054], ["N", 0.5, 0.3333, 0.5054], ["N", 0.6667, 0.6667, 0.5054], ["N", 0.8333, 1.0, 0.5054], ["N", 0.6667, 0.1667, 0.5054], ["N", 0.8333, 0.5, 0.5054], ["N", 0.0, 0.8333, 0.5054], ["N", 1.0, 0.3333, 0.5054], ["Ga", 0.1667, 0.6667, 0.4609], ["Ga", 0.3333, 1.0, 0.4609], ["Ga", 0.1667, 0.1667, 0.4609], ["Ga", 0.3333, 0.5, 0.4609], ["Ga", 0.5, 0.8333, 0.4609], ["Ga", 0.5, 0.3333, 0.4609], ["Ga", 0.6667, 0.6667, 0.4609], ["Ga", 0.8333, 1.0, 0.4609], ["Ga", 0.6667, 0.1667, 0.4609], ["Ga", 0.8333, 0.5, 0.4609], ["Ga", 0.0, 0.8333, 0.4609], ["Ga", 1.0, 0.3333, 0.4609], ["N", 0.0, 0.5, 0.4463], ["N", 0.1667, 0.8333, 0.4463], ["N", 0.0, 0.0, 0.4463], ["N", 0.1667, 0.3333, 0.4463], ["N", 0.3333, 0.6667, 0.4463], ["N", 0.3333, 0.1667, 0.4463], ["N", 0.5, 0.5, 0.4463], ["N", 0.6667, 0.8333, 0.4463], ["N", 0.5, 0.0, 0.4463], ["N", 0.6667, 0.3333, 0.4463], ["N", 0.8333, 0.6667, 0.4463], ["N", 0.8333, 0.1667, 0.4463], ["Ga", 0.0, 0.5, 0.4018], ["Ga", 0.1667, 0.8333, 0.4018], ["Ga", 0.0, 0.0, 0.4018], ["Ga", 0.1667, 0.3333, 0.4018], ["Ga", 0.3333, 0.6667, 0.4018], ["Ga", 0.3333, 0.1667, 0.4018], ["Ga", 0.5, 0.5, 0.4018], ["Ga", 0.6667, 0.8333, 0.4018], ["Ga", 0.5, 0.0, 0.4018], ["Ga", 0.6667, 0.3333, 0.4018], ["Ga", 0.8333, 0.6667, 0.4018], ["Ga", 0.8333, 0.1667, 0.4018], ["N", 0.1667, 0.6667, 0.3873], ["N", 0.3333, 1.0, 0.3873], ["N", 0.1667, 0.1667, 0.3873], ["N", 0.3333, 0.5, 0.3873], ["N", 0.5, 0.8333, 0.3873], ["N", 0.5, 0.3333, 0.3873], ["N", 0.6667, 0.6667, 0.3873], ["N", 0.8333, 1.0, 0.3873], ["N", 0.6667, 0.1667, 0.3873], ["N", 0.8333, 0.5, 0.3873], ["N", 0.0, 0.8333, 0.3873], ["N", 1.0, 0.3333, 0.3873], ["H", 0.3333, 1.0, 0.3641], ["H", 0.1667, 0.1667, 0.3641], ["H", 0.3333, 0.5, 0.3641], ["H", 0.5, 0.8333, 0.3641], ["H", 0.6667, 0.6667, 0.3641], ["H", 0.6667, 0.1667, 0.3641], ["H", 0.8333, 0.5, 0.3641], ["H", 0.0, 0.8333, 0.3641], ["H", 1.0, 0.3333, 0.3641], ["Ga", 0.0023, 0.5046, 0.0005], ["Ga", 0.1701, 0.8385, 0.0006], ["Ga", 0.0054, 0.0073, 0.9997], ["Ga", 0.1699, 0.3363, 0.0006], ["Ga", 0.337, 0.6739, 0.0005], ["Ga", 0.339, 0.1734, 0.9998], ["Ga", 0.5059, 0.5058, 0.9987], ["Ga", 0.6705, 0.8375, 0.0009], ["Ga", 0.5083, 0.0095, 0.0004], ["Ga", 0.6733, 0.3427, 0.9996], ["Ga", 0.8371, 0.6734, 0.0004], ["Ga", 0.8367, 0.1726, 0.0001], ["N", 0.1682, 0.6699, 0.0149], ["N", 0.3393, 0.0066, 0.0144], ["N", 0.1719, 0.1714, 0.0147], ["N", 0.3376, 0.5052, 0.0131], ["N", 0.5058, 0.8409, 0.0148], ["N", 0.5054, 0.3396, 0.0144], ["N", 0.6692, 0.6709, 0.015], ["N", 0.8373, 0.0064, 0.0143], ["N", 0.6723, 0.1753, 0.0143], ["N", 0.8374, 0.507, 0.015], ["N", 0.0037, 0.8399, 0.015], ["N", 0.0033, 0.3376, 0.0147], ["Ga", 0.1666, 0.6669, 0.0592], ["Ga", 0.3342, 0.0011, 0.0589], ["Ga", 0.1674, 0.167, 0.0591], ["Ga", 0.3345, 0.5008, 0.0585], ["Ga", 0.501, 0.8345, 0.0592], ["Ga", 0.5009, 0.3343, 0.0587], ["Ga", 0.667, 0.6669, 0.0591], ["Ga", 0.8342, 0.001, 0.0589], ["Ga", 0.6675, 0.1679, 0.059], ["Ga", 0.8336, 0.5007, 0.0591], ["Ga", 0.0004, 0.8341, 0.0591], ["Ga", 0.0004, 0.3339, 0.0591], ["N", 0.0, 0.5, 0.0736], ["N", 0.1667, 0.8333, 0.0736], ["N", 0.0, 0.0, 0.0736], ["N", 0.1667, 0.3333, 0.0736], ["N", 0.3333, 0.6667, 0.0736], ["N", 0.3333, 0.1667, 0.0736], ["N", 0.5, 0.5, 0.0736], ["N", 0.6667, 0.8333, 0.0736], ["N", 0.5, 0.0, 0.0736], ["N", 0.6667, 0.3333, 0.0736], ["N", 0.8333, 0.6667, 0.0736], ["N", 0.8333, 0.1667, 0.0736], ["Ga", 0.0, 0.5, 0.1181], ["Ga", 0.1667, 0.8333, 0.1181], ["Ga", 0.0, 0.0, 0.1181], ["Ga", 0.1667, 0.3333, 0.1181], ["Ga", 0.3333, 0.6667, 0.1181], ["Ga", 0.3333, 0.1667, 0.1181], ["Ga", 0.5, 0.5, 0.1181], ["Ga", 0.6667, 0.8333, 0.1181], ["Ga", 0.5, 0.0, 0.1181], ["Ga", 0.6667, 0.3333, 0.1181], ["Ga", 0.8333, 0.6667, 0.1181], ["Ga", 0.8333, 0.1667, 0.1181], ["N", 0.1667, 0.6667, 0.1327], ["N", 0.3333, 1.0, 0.1327], ["N", 0.1667, 0.1667, 0.1327], ["N", 0.3333, 0.5, 0.1327], ["N", 0.5, 0.8333, 0.1327], ["N", 0.5, 0.3333, 0.1327], ["N", 0.6667, 0.6667, 0.1327], ["N", 0.8333, 1.0, 0.1327], ["N", 0.6667, 0.1667, 0.1327], ["N", 0.8333, 0.5, 0.1327], ["N", 0.0, 0.8333, 0.1327], ["N", 1.0, 0.3333, 0.1327], ["Ga", 0.1667, 0.6667, 0.1772], ["Ga", 0.3333, 1.0, 0.1772], ["Ga", 0.1667, 0.1667, 0.1772], ["Ga", 0.3333, 0.5, 0.1772], ["Ga", 0.5, 0.8333, 0.1772], ["Ga", 0.5, 0.3333, 0.1772], ["Ga", 0.6667, 0.6667, 0.1772], ["Ga", 0.8333, 1.0, 0.1772], ["Ga", 0.6667, 0.1667, 0.1772], ["Ga", 0.8333, 0.5, 0.1772], ["Ga", 0.0, 0.8333, 0.1772], ["Ga", 1.0, 0.3333, 0.1772], ["N", 0.0, 0.5, 0.1918], ["N", 0.1667, 0.8333, 0.1918], ["N", 0.0, 0.0, 0.1918], ["N", 0.1667, 0.3333, 0.1918], ["N", 0.3333, 0.6667, 0.1918], ["N", 0.3333, 0.1667, 0.1918], ["N", 0.5, 0.5, 0.1918], ["N", 0.6667, 0.8333, 0.1918], ["N", 0.5, 0.0, 0.1918], ["N", 0.6667, 0.3333, 0.1918], ["N", 0.8333, 0.6667, 0.1918], ["N", 0.8333, 0.1667, 0.1918], ["Ga", 0.0, 0.5, 0.2363], ["Ga", 0.1667, 0.8333, 0.2363], ["Ga", 0.0, 0.0, 0.2363], ["Ga", 0.1667, 0.3333, 0.2363], ["Ga", 0.3333, 0.6667, 0.2363], ["Ga", 0.3333, 0.1667, 0.2363], ["Ga", 0.5, 0.5, 0.2363], ["Ga", 0.6667, 0.8333, 0.2363], ["Ga", 0.5, 0.0, 0.2363], ["Ga", 0.6667, 0.3333, 0.2363], ["Ga", 0.8333, 0.6667, 0.2363], ["Ga", 0.8333, 0.1667, 0.2363], ["N", 0.1667, 0.6667, 0.2508], ["N", 0.3333, 1.0, 0.2508], ["N", 0.1667, 0.1667, 0.2508], ["N", 0.3333, 0.5, 0.2508], ["N", 0.5, 0.8333, 0.2508], ["N", 0.5, 0.3333, 0.2508], ["N", 0.6667, 0.6667, 0.2508], ["N", 0.8333, 1.0, 0.2508], ["N", 0.6667, 0.1667, 0.2508], ["N", 0.8333, 0.5, 0.2508], ["N", 0.0, 0.8333, 0.2508], ["N", 1.0, 0.3333, 0.2508], ["H", 0.3333, 1.0, 0.274], ["H", 0.1667, 0.1667, 0.274], ["H", 0.3333, 0.5, 0.274], ["H", 0.5, 0.8333, 0.274], ["H", 0.6667, 0.6667, 0.274], ["H", 0.6667, 0.1667, 0.274], ["H", 0.8333, 0.5, 0.274], ["H", 0.0, 0.8333, 0.274], ["H", 1.0, 0.3333, 0.274], ["Ti", 0.8479, 0.0342, 0.8703], ["Ti", 0.0043, 0.8481, 0.8755], ["Ti", 0.2739, 0.8435, 0.8312], ["O", 0.3528, 0.2101, 0.9581], ["O", 0.1424, 0.3181, 0.9583], ["Ti", 0.8418, 0.5056, 0.698], ["Ti", 0.6644, 0.5561, 0.822], ["O", 0.2887, 0.2021, 0.8465], ["Ti", 0.9927, 0.6143, 0.8258], ["N", 0.683, 0.0487, 0.9006], ["O", 0.467, 0.4721, 0.6806], ["O", 0.1489, 0.6711, 0.7425], ["O", 0.8904, 0.9443, 0.7368], ["O", 0.1484, 0.4636, 0.73], ["Ti", 0.9215, 0.8348, 0.8156], ["O", 0.9789, 0.4777, 0.9585], ["O", 0.339, 0.6897, 0.6819], ["N", 0.4981, 0.0043, 0.6814], ["O", 0.3907, 0.0112, 0.8564], ["O", 0.5475, 0.8418, 0.7862], ["O", 0.5168, 0.022, 0.9569], ["Ti", 0.5623, 0.0013, 0.8656], ["O", 0.4141, 0.2528, 0.789], ["O", 0.4041, 0.5893, 0.8925], ["O", 0.7576, 0.6005, 0.6791], ["O", 0.188, 0.2262, 0.742], ["O", 0.1927, 0.8296, 0.6821], ["O", 0.8539, 0.345, 0.9085], ["O", 0.889, 0.4233, 0.8423], ["Ti", 0.5974, 0.5525, 0.715], ["O", 0.4088, 0.788, 0.8478], ["Ti", 0.0153, 0.3487, 0.7061], ["Ti", 0.6678, 0.1705, 0.9278], ["N", 0.6712, 0.8585, 0.6808], ["Ti", 0.9931, 0.1141, 0.7641], ["N", 0.4538, 0.3969, 0.7363], ["Ti", 0.5603, 0.3092, 0.7598], ["Ti", 0.1375, 0.5448, 0.7734], ["O", 0.3369, 0.8147, 0.9027], ["Ti", 0.8511, 0.5321, 0.7646], ["O", 0.1326, 0.5985, 0.8578], ["Ti", 0.1481, 0.151, 0.9253], ["N", 0.009, 0.0115, 0.956], ["O", 0.5153, 0.6772, 0.7286], ["Hf", 0.4562, 0.1844, 0.8301], ["N", 0.8197, 0.8537, 0.9077], ["Hf", 0.3183, 0.3627, 0.7747], ["N", 0.9568, 0.7136, 0.7834], ["N", 0.1001, 0.8224, 0.8416], ["N", 0.9662, 0.9745, 0.8493], ["Hf", 0.8481, 0.5154, 0.9285], ["O", 0.6913, 0.8354, 0.9586], ["O", 0.832, 0.1658, 0.6781], ["Hf", 0.3904, 0.4228, 0.8673], ["Hf", 0.677, 0.1778, 0.7049], ["Hf", 0.8118, 0.2562, 0.811], ["N", 0.187, 0.7035, 0.7999], ["Ti", 0.4965, 0.3364, 0.9334], ["O", 0.2523, 0.4907, 0.7877], ["Ti", 0.9592, 0.8201, 0.7484], ["O", 0.5343, 0.5147, 0.9567], ["O", 0.3527, 0.9741, 0.7975], ["N", 0.5072, 0.1521, 0.7317], ["O", 0.5106, 0.556, 0.7859], ["N", 0.9949, 0.1716, 0.9084], ["Hf", 0.2977, 0.2953, 0.703], ["Ti", 0.8375, 0.9889, 0.935], ["Ti", 0.5459, 0.9984, 0.7618], ["O", 0.7299, 0.7668, 0.8047], ["O", 0.6737, 0.5183, 0.912], ["Ti", 0.3478, 0.8601, 0.9426], ["O", 0.8526, 0.3563, 0.7229], ["Ti", 0.1758, 0.67, 0.7005], ["O", 0.1565, 0.3285, 0.6794], ["O", 0.9523, 0.1821, 0.7264], ["N", 0.9188, 0.1949, 0.8456], ["Ti", 0.2785, 0.6397, 0.887], ["O", 0.0032, 0.9605, 0.783], ["N", 0.9478, 0.4514, 0.786], ["O", 0.546, 0.2151, 0.9112], ["O", 0.3516, 0.3154, 0.9074], ["O", 0.6952, 0.449, 0.7301], ["N", 0.8456, 0.6812, 0.9567], ["O", 0.1302, 0.4814, 0.9094], ["O", 0.8315, 0.1734, 0.9567], ["Ti", 0.8429, 0.0075, 0.7014], ["N", 0.6768, 0.9343, 0.8472], ["Ti", 0.526, 0.8387, 0.7048], ["O", 0.3469, 0.7159, 0.9599], ["Ti", 0.0318, 0.8514, 0.9381], ["O", 0.5481, 0.3871, 0.8455], ["N", 0.8426, 0.6565, 0.8401], ["Ti", 0.0115, 0.335, 0.937], ["O", 0.5371, 0.6093, 0.8438], ["O", 0.9352, 0.6556, 0.7245], ["N", 0.1829, 0.8532, 0.9576], ["O", 0.7359, 0.687, 0.7447], ["O", 0.6805, 0.352, 0.9568], ["Hf", 0.0119, 0.3822, 0.87], ["Ti", 0.23, 0.8427, 0.7662], ["O", 0.6942, 0.3313, 0.6763], ["Ti", 0.699, 0.6801, 0.9342], ["N", 0.0176, 0.5198, 0.6802], ["Ti", 0.3634, 0.006, 0.7076], ["N", 0.6945, 0.4492, 0.7899], ["O", 0.3179, 0.146, 0.6819], ["O", 0.1344, 0.219, 0.7974], ["N", 0.1937, 0.3763, 0.8548], ["N", 0.6579, 0.9983, 0.7302], ["O", 0.9753, 0.0062, 0.6785], ["N", 0.1209, 0.9891, 0.9048], ["N", 0.3796, 0.88, 0.7374], ["O", 0.1545, 0.9216, 0.74], ["Ti", 0.6089, 0.7181, 0.767], ["O", 0.6368, 0.1671, 0.8416], ["Ti", 0.5552, 0.7762, 0.8281], ["Ti", 0.1153, 0.1954, 0.8385], ["O", 0.8692, 0.141, 0.784], ["O", 0.9777, 0.7011, 0.9057], ["O", 0.6317, 0.1789, 0.7827]]}, "structure_after_r2scan": {"lattice_angstrom": [[9.567, 5.524, 0.0], [-9.567, 5.524, 0.0], [0.0, 0.0, 43.971]], "sites_fractional": [["Ga", 0.0015, 0.5001, 0.6382], ["Ga", 0.1652, 0.8318, 0.6386], ["Ga", 0.9959, 0.9985, 0.6374], ["Ga", 0.1605, 0.3315, 0.6378], ["Ga", 0.3329, 0.6675, 0.6385], ["Ga", 0.3312, 0.1611, 0.6384], ["Ga", 0.495, 0.496, 0.6386], ["Ga", 0.6649, 0.8337, 0.6383], ["Ga", 0.4973, 0.9973, 0.6385], ["Ga", 0.6665, 0.3299, 0.6355], ["Ga", 0.821, 0.659, 0.6384], ["Ga", 0.829, 0.1628, 0.6363], ["N", 0.1669, 0.6671, 0.6234], ["N", 0.33, 0.9971, 0.6234], ["N", 0.1663, 0.1661, 0.6241], ["N", 0.3289, 0.4987, 0.6242], ["N", 0.4973, 0.8316, 0.6233], ["N", 0.4972, 0.3299, 0.624], ["N", 0.6592, 0.6638, 0.6235], ["N", 0.831, 0.998, 0.622], ["N", 0.6625, 0.1614, 0.6221], ["N", 0.8343, 0.5, 0.6229], ["N", 0.9946, 0.8278, 0.6254], ["N", 0.9963, 0.3318, 0.6232], ["Ga", 0.1671, 0.6669, 0.5792], ["Ga", 0.3333, 0.9997, 0.5791], ["Ga", 0.1669, 0.1668, 0.5793], ["Ga", 0.3329, 0.5004, 0.5795], ["Ga", 0.4998, 0.8333, 0.5793], ["Ga", 0.4993, 0.3329, 0.5792], ["Ga", 0.6656, 0.6666, 0.5792], ["Ga", 0.8327, 0.9995, 0.5785], ["Ga", 0.6659, 0.1653, 0.5785], ["Ga", 0.8343, 0.5006, 0.5789], ["Ga", 0.9993, 0.8322, 0.5798], ["Ga", 0.9996, 0.3334, 0.5789], ["N", 0.0, 0.5, 0.5645], ["N", 0.1667, 0.8333, 0.5645], ["N", 0.0, 0.0, 0.5645], ["N", 0.1667, 0.3333, 0.5645], ["N", 0.3333, 0.6667, 0.5645], ["N", 0.3333, 0.1667, 0.5645], ["N", 0.5, 0.5, 0.5645], ["N", 0.6667, 0.8333, 0.5645], ["N", 0.5, 0.0, 0.5645], ["N", 0.6667, 0.3333, 0.5645], ["N", 0.8333, 0.6667, 0.5645], ["N", 0.8333, 0.1667, 0.5645], ["Ga", 0.0, 0.5, 0.52], ["Ga", 0.1667, 0.8333, 0.52], ["Ga", 0.0, 0.0, 0.52], ["Ga", 0.1667, 0.3333, 0.52], ["Ga", 0.3333, 0.6667, 0.52], ["Ga", 0.3333, 0.1667, 0.52], ["Ga", 0.5, 0.5, 0.52], ["Ga", 0.6667, 0.8333, 0.52], ["Ga", 0.5, 0.0, 0.52], ["Ga", 0.6667, 0.3333, 0.52], ["Ga", 0.8333, 0.6667, 0.52], ["Ga", 0.8333, 0.1667, 0.52], ["N", 0.1667, 0.6667, 0.5054], ["N", 0.3333, 1.0, 0.5054], ["N", 0.1667, 0.1667, 0.5054], ["N", 0.3333, 0.5, 0.5054], ["N", 0.5, 0.8333, 0.5054], ["N", 0.5, 0.3333, 0.5054], ["N", 0.6667, 0.6667, 0.5054], ["N", 0.8333, 1.0, 0.5054], ["N", 0.6667, 0.1667, 0.5054], ["N", 0.8333, 0.5, 0.5054], ["N", 0.0, 0.8333, 0.5054], ["N", 1.0, 0.3333, 0.5054], ["Ga", 0.1667, 0.6667, 0.4609], ["Ga", 0.3333, 1.0, 0.4609], ["Ga", 0.1667, 0.1667, 0.4609], ["Ga", 0.3333, 0.5, 0.4609], ["Ga", 0.5, 0.8333, 0.4609], ["Ga", 0.5, 0.3333, 0.4609], ["Ga", 0.6667, 0.6667, 0.4609], ["Ga", 0.8333, 1.0, 0.4609], ["Ga", 0.6667, 0.1667, 0.4609], ["Ga", 0.8333, 0.5, 0.4609], ["Ga", 0.0, 0.8333, 0.4609], ["Ga", 1.0, 0.3333, 0.4609], ["N", 0.0, 0.5, 0.4463], ["N", 0.1667, 0.8333, 0.4463], ["N", 0.0, 0.0, 0.4463], ["N", 0.1667, 0.3333, 0.4463], ["N", 0.3333, 0.6667, 0.4463], ["N", 0.3333, 0.1667, 0.4463], ["N", 0.5, 0.5, 0.4463], ["N", 0.6667, 0.8333, 0.4463], ["N", 0.5, 0.0, 0.4463], ["N", 0.6667, 0.3333, 0.4463], ["N", 0.8333, 0.6667, 0.4463], ["N", 0.8333, 0.1667, 0.4463], ["Ga", 0.0, 0.5, 0.4018], ["Ga", 0.1667, 0.8333, 0.4018], ["Ga", 0.0, 0.0, 0.4018], ["Ga", 0.1667, 0.3333, 0.4018], ["Ga", 0.3333, 0.6667, 0.4018], ["Ga", 0.3333, 0.1667, 0.4018], ["Ga", 0.5, 0.5, 0.4018], ["Ga", 0.6667, 0.8333, 0.4018], ["Ga", 0.5, 0.0, 0.4018], ["Ga", 0.6667, 0.3333, 0.4018], ["Ga", 0.8333, 0.6667, 0.4018], ["Ga", 0.8333, 0.1667, 0.4018], ["N", 0.1667, 0.6667, 0.3873], ["N", 0.3333, 1.0, 0.3873], ["N", 0.1667, 0.1667, 0.3873], ["N", 0.3333, 0.5, 0.3873], ["N", 0.5, 0.8333, 0.3873], ["N", 0.5, 0.3333, 0.3873], ["N", 0.6667, 0.6667, 0.3873], ["N", 0.8333, 1.0, 0.3873], ["N", 0.6667, 0.1667, 0.3873], ["N", 0.8333, 0.5, 0.3873], ["N", 0.0, 0.8333, 0.3873], ["N", 1.0, 0.3333, 0.3873], ["H", 0.3333, 1.0, 0.3641], ["H", 0.1667, 0.1667, 0.3641], ["H", 0.3333, 0.5, 0.3641], ["H", 0.5, 0.8333, 0.3641], ["H", 0.6667, 0.6667, 0.3641], ["H", 0.6667, 0.1667, 0.3641], ["H", 0.8333, 0.5, 0.3641], ["H", 0.0, 0.8333, 0.3641], ["H", 1.0, 0.3333, 0.3641], ["Ga", 0.0006, 0.5002, 0.0005], ["Ga", 0.1701, 0.835, 0.0004], ["Ga", 0.0048, 0.0034, 0.9998], ["Ga", 0.1685, 0.3325, 0.0007], ["Ga", 0.3358, 0.6699, 0.0008], ["Ga", 0.3376, 0.1706, 0.9998], ["Ga", 0.5048, 0.5028, 0.9987], ["Ga", 0.6696, 0.8338, 0.0008], ["Ga", 0.5058, 0.0051, 0.0004], ["Ga", 0.6712, 0.3389, 0.9998], ["Ga", 0.8361, 0.669, 0.0005], ["Ga", 0.8339, 0.1678, 0.0002], ["N", 0.1673, 0.6662, 0.0149], ["N", 0.3381, 0.0039, 0.0145], ["N", 0.1708, 0.1683, 0.015], ["N", 0.3364, 0.5018, 0.0133], ["N", 0.5047, 0.8373, 0.0148], ["N", 0.504, 0.3368, 0.0145], ["N", 0.6687, 0.6678, 0.0151], ["N", 0.8366, 0.0027, 0.0145], ["N", 0.67, 0.1713, 0.0145], ["N", 0.8362, 0.5028, 0.0152], ["N", 0.0035, 0.8362, 0.015], ["N", 0.0015, 0.3333, 0.0148], ["Ga", 0.1663, 0.6665, 0.0591], ["Ga", 0.334, 0.0009, 0.0588], ["Ga", 0.1672, 0.1665, 0.0591], ["Ga", 0.3341, 0.5002, 0.0585], ["Ga", 0.5009, 0.8342, 0.0591], ["Ga", 0.5007, 0.334, 0.0587], ["Ga", 0.6668, 0.6664, 0.0591], ["Ga", 0.834, 0.0005, 0.0589], ["Ga", 0.6671, 0.1675, 0.0589], ["Ga", 0.8335, 0.5004, 0.0591], ["Ga", 0.0003, 0.8337, 0.059], ["Ga", 0.0, 0.3333, 0.059], ["N", 0.0, 0.5, 0.0736], ["N", 0.1667, 0.8333, 0.0736], ["N", 0.0, 0.0, 0.0736], ["N", 0.1667, 0.3333, 0.0736], ["N", 0.3333, 0.6667, 0.0736], ["N", 0.3333, 0.1667, 0.0736], ["N", 0.5, 0.5, 0.0736], ["N", 0.6667, 0.8333, 0.0736], ["N", 0.5, 0.0, 0.0736], ["N", 0.6667, 0.3333, 0.0736], ["N", 0.8333, 0.6667, 0.0736], ["N", 0.8333, 0.1667, 0.0736], ["Ga", 0.0, 0.5, 0.1181], ["Ga", 0.1667, 0.8333, 0.1181], ["Ga", 0.0, 0.0, 0.1181], ["Ga", 0.1667, 0.3333, 0.1181], ["Ga", 0.3333, 0.6667, 0.1181], ["Ga", 0.3333, 0.1667, 0.1181], ["Ga", 0.5, 0.5, 0.1181], ["Ga", 0.6667, 0.8333, 0.1181], ["Ga", 0.5, 0.0, 0.1181], ["Ga", 0.6667, 0.3333, 0.1181], ["Ga", 0.8333, 0.6667, 0.1181], ["Ga", 0.8333, 0.1667, 0.1181], ["N", 0.1667, 0.6667, 0.1327], ["N", 0.3333, 1.0, 0.1327], ["N", 0.1667, 0.1667, 0.1327], ["N", 0.3333, 0.5, 0.1327], ["N", 0.5, 0.8333, 0.1327], ["N", 0.5, 0.3333, 0.1327], ["N", 0.6667, 0.6667, 0.1327], ["N", 0.8333, 1.0, 0.1327], ["N", 0.6667, 0.1667, 0.1327], ["N", 0.8333, 0.5, 0.1327], ["N", 0.0, 0.8333, 0.1327], ["N", 1.0, 0.3333, 0.1327], ["Ga", 0.1667, 0.6667, 0.1772], ["Ga", 0.3333, 1.0, 0.1772], ["Ga", 0.1667, 0.1667, 0.1772], ["Ga", 0.3333, 0.5, 0.1772], ["Ga", 0.5, 0.8333, 0.1772], ["Ga", 0.5, 0.3333, 0.1772], ["Ga", 0.6667, 0.6667, 0.1772], ["Ga", 0.8333, 1.0, 0.1772], ["Ga", 0.6667, 0.1667, 0.1772], ["Ga", 0.8333, 0.5, 0.1772], ["Ga", 0.0, 0.8333, 0.1772], ["Ga", 1.0, 0.3333, 0.1772], ["N", 0.0, 0.5, 0.1918], ["N", 0.1667, 0.8333, 0.1918], ["N", 0.0, 0.0, 0.1918], ["N", 0.1667, 0.3333, 0.1918], ["N", 0.3333, 0.6667, 0.1918], ["N", 0.3333, 0.1667, 0.1918], ["N", 0.5, 0.5, 0.1918], ["N", 0.6667, 0.8333, 0.1918], ["N", 0.5, 0.0, 0.1918], ["N", 0.6667, 0.3333, 0.1918], ["N", 0.8333, 0.6667, 0.1918], ["N", 0.8333, 0.1667, 0.1918], ["Ga", 0.0, 0.5, 0.2363], ["Ga", 0.1667, 0.8333, 0.2363], ["Ga", 0.0, 0.0, 0.2363], ["Ga", 0.1667, 0.3333, 0.2363], ["Ga", 0.3333, 0.6667, 0.2363], ["Ga", 0.3333, 0.1667, 0.2363], ["Ga", 0.5, 0.5, 0.2363], ["Ga", 0.6667, 0.8333, 0.2363], ["Ga", 0.5, 0.0, 0.2363], ["Ga", 0.6667, 0.3333, 0.2363], ["Ga", 0.8333, 0.6667, 0.2363], ["Ga", 0.8333, 0.1667, 0.2363], ["N", 0.1667, 0.6667, 0.2508], ["N", 0.3333, 1.0, 0.2508], ["N", 0.1667, 0.1667, 0.2508], ["N", 0.3333, 0.5, 0.2508], ["N", 0.5, 0.8333, 0.2508], ["N", 0.5, 0.3333, 0.2508], ["N", 0.6667, 0.6667, 0.2508], ["N", 0.8333, 1.0, 0.2508], ["N", 0.6667, 0.1667, 0.2508], ["N", 0.8333, 0.5, 0.2508], ["N", 0.0, 0.8333, 0.2508], ["N", 1.0, 0.3333, 0.2508], ["H", 0.3333, 1.0, 0.274], ["H", 0.1667, 0.1667, 0.274], ["H", 0.3333, 0.5, 0.274], ["H", 0.5, 0.8333, 0.274], ["H", 0.6667, 0.6667, 0.274], ["H", 0.6667, 0.1667, 0.274], ["H", 0.8333, 0.5, 0.274], ["H", 0.0, 0.8333, 0.274], ["H", 1.0, 0.3333, 0.274], ["Ti", 0.8224, 0.0012, 0.8693], ["Ti", 0.0013, 0.8421, 0.8774], ["Ti", 0.2513, 0.8213, 0.8308], ["O", 0.3477, 0.2035, 0.9582], ["O", 0.1407, 0.3096, 0.9588], ["Ti", 0.8378, 0.4998, 0.6974], ["Ti", 0.6421, 0.5271, 0.8197], ["O", 0.2709, 0.1723, 0.8435], ["Ti", 0.9719, 0.5791, 0.8261], ["N", 0.6712, 0.0292, 0.9013], ["O", 0.4597, 0.462, 0.68], ["O", 0.1408, 0.6381, 0.742], ["O", 0.8794, 0.9304, 0.7357], ["O", 0.1513, 0.418, 0.7381], ["Ti", 0.9024, 0.8022, 0.8165], ["O", 0.9742, 0.4694, 0.9589], ["O", 0.3327, 0.6874, 0.6816], ["N", 0.4983, 0.0032, 0.6816], ["O", 0.371, 0.9861, 0.8546], ["O", 0.5269, 0.8187, 0.787], ["O", 0.511, 0.0094, 0.9574], ["Ti", 0.5376, 0.9695, 0.8677], ["O", 0.3949, 0.243, 0.7872], ["O", 0.3829, 0.5603, 0.8893], ["O", 0.7587, 0.5968, 0.6782], ["O", 0.1743, 0.1922, 0.7405], ["O", 0.1887, 0.8336, 0.6812], ["O", 0.8441, 0.3271, 0.9096], ["O", 0.8685, 0.3915, 0.8435], ["Ti", 0.5885, 0.5411, 0.7143], ["O", 0.38, 0.7541, 0.8465], ["Ti", 0.0168, 0.3417, 0.7104], ["Ti", 0.6672, 0.1575, 0.9276], ["N", 0.6674, 0.8521, 0.6809], ["Ti", 0.9753, 0.0912, 0.7647], ["N", 0.4401, 0.387, 0.7356], ["Ti", 0.5391, 0.3015, 0.7581], ["Ti", 0.1263, 0.5186, 0.7763], ["O", 0.3475, 0.8059, 0.9016], ["Ti", 0.8441, 0.5065, 0.7632], ["O", 0.113, 0.5682, 0.8574], ["Ti", 0.1487, 0.1438, 0.9262], ["N", 0.0094, 0.0011, 0.9563], ["O", 0.5034, 0.6697, 0.7279], ["Hf", 0.4465, 0.1542, 0.8259], ["N", 0.8153, 0.841, 0.9078], ["Hf", 0.2921, 0.3464, 0.7731], ["N", 0.9491, 0.6912, 0.7825], ["N", 0.0759, 0.793, 0.8424], ["N", 0.9441, 0.944, 0.8493], ["Hf", 0.8447, 0.5031, 0.929], ["O", 0.693, 0.8281, 0.9589], ["O", 0.827, 0.1583, 0.6785], ["Hf", 0.3722, 0.3884, 0.8649], ["Hf", 0.6774, 0.1723, 0.706], ["Hf", 0.7897, 0.2246, 0.813], ["N", 0.168, 0.6804, 0.7998], ["Ti", 0.4952, 0.326, 0.9328], ["O", 0.2342, 0.4679, 0.7954], ["Ti", 0.9396, 0.7999, 0.7489], ["O", 0.5333, 0.511, 0.9571], ["O", 0.3215, 0.9493, 0.796], ["N", 0.5042, 0.1382, 0.7331], ["O", 0.4867, 0.5397, 0.7837], ["N", 0.9886, 0.1609, 0.9105], ["Hf", 0.2844, 0.2819, 0.7031], ["Ti", 0.8385, 0.9803, 0.9347], ["Ti", 0.5212, 0.9877, 0.7606], ["O", 0.7097, 0.7375, 0.8049], ["O", 0.67, 0.5072, 0.9127], ["Ti", 0.3484, 0.8494, 0.9418], ["O", 0.8536, 0.3557, 0.7251], ["Ti", 0.1761, 0.6782, 0.7006], ["O", 0.1478, 0.3257, 0.6805], ["O", 0.9367, 0.1683, 0.7271], ["N", 0.8963, 0.1641, 0.8467], ["Ti", 0.2689, 0.6231, 0.8852], ["O", 0.9746, 0.9318, 0.7839], ["N", 0.9331, 0.4269, 0.7881], ["O", 0.5402, 0.2027, 0.9126], ["O", 0.3474, 0.2997, 0.9067], ["O", 0.6808, 0.4331, 0.7272], ["N", 0.8459, 0.6723, 0.9571], ["O", 0.1192, 0.4658, 0.9092], ["O", 0.8237, 0.1602, 0.9572], ["Ti", 0.839, 0.9979, 0.7006], ["N", 0.6474, 0.8989, 0.8491], ["Ti", 0.5205, 0.8302, 0.7052], ["O", 0.3446, 0.706, 0.9599], ["Ti", 0.0296, 0.8408, 0.9391], ["O", 0.5304, 0.3549, 0.8427], ["N", 0.8187, 0.6154, 0.8369], ["Ti", 0.0087, 0.3231, 0.937], ["O", 0.512, 0.5745, 0.8417], ["O", 0.9255, 0.6412, 0.725], ["N", 0.1826, 0.8434, 0.9573], ["O", 0.7209, 0.6721, 0.7437], ["O", 0.6769, 0.3468, 0.9574], ["Hf", 0.9973, 0.3542, 0.8706], ["Ti", 0.2009, 0.8127, 0.7657], ["O", 0.6969, 0.3224, 0.6761], ["Ti", 0.6966, 0.6695, 0.9352], ["N", 0.0204, 0.5172, 0.6819], ["Ti", 0.3596, 0.0, 0.7067], ["N", 0.6803, 0.4328, 0.7862], ["O", 0.3166, 0.1414, 0.6817], ["O", 0.1142, 0.1964, 0.7961], ["N", 0.1701, 0.3355, 0.8559], ["N", 0.6439, 0.986, 0.7315], ["O", 0.9767, 0.0049, 0.6783], ["N", 0.1203, 0.9816, 0.9053], ["N", 0.3601, 0.8643, 0.7355], ["O", 0.1319, 0.8967, 0.74], ["Ti", 0.5914, 0.7034, 0.7667], ["O", 0.6188, 0.1369, 0.8445], ["Ti", 0.5283, 0.7437, 0.8273], ["Ti", 0.0982, 0.1617, 0.8376], ["O", 0.8476, 0.1161, 0.7843], ["O", 0.9722, 0.6929, 0.9062], ["O", 0.5941, 0.1516, 0.7886]]}, "definitions": "The barrier for holes is the channel's valence edge less the insulator's, and that for electrons is the insulator's conduction edge less the channel's. By our own rule, the glass's valence edge passes over one filled level for every 20 anions, which in oxides usually puts it 0.2 to 0.7 eV under the highest, and with nitrogen can put it further. Its conduction edge passes over up to as many empty levels that are spread over fewer than ten atoms.", "run_times": ["r²SCAN and HSE06 on the channel's crystal (4 atoms): 11 s on 16 vCPUs (Intel Xeon).", "melt, quench and vibrations of the glass with PET-MAD, 6 runs (107 atoms): 1,884 to 1,922 s each on 4 vCPUs (AMD EPYC).", "r²SCAN relaxation of the glass in the DFT code, with no result: 953 s on 16 vCPUs (Intel Xeon).", "r²SCAN relaxation of the glass in the DFT code, 5 runs (107 atoms): 453 to 634 s each on 16 vCPUs (Intel Xeon).", "levels of the glass in the DFT code, once with HSE06 and twice with dielectric-dependent PBE0, 5 runs (107 atoms): 403 to 906 s each on 16 vCPUs (AMD EPYC, Intel Xeon).", "melt and quench of the insulator on the channel with PET-MAD, 10 runs (288 atoms): 528 to 2,884 s each on 16 vCPUs (AMD EPYC, Intel Xeon).", "r²SCAN relaxation of the stack in the DFT code, 10 runs (378 atoms): 586 to 856 s each on 16 vCPUs (Intel Xeon)."]}